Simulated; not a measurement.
{"formula": "ScMn2", "space_group": "Cmcm", "property": "surface energy and work function", "of": {"face": "(1 1 0)", "termination": "Sc2Mn, with 2 Mn at 0.64 Å beneath it as cut"}, "method": {"name": "r²SCAN on a slab", "program": "dft", "known_error": "In our r²SCAN tests on four faces of Fe and Ni, work functions were 0.25 to 1.0 eV too low, and Fe's mean surface energy matched measurement; other magnets' are untested."}, "notes": ["The slab was started in the crystal's magnetic order, and no other was tried at the face.", "The surface stress is rough: in our test on one face of a metal, it went from 0.8 to 1.9 N/m with the mesh and the thickness.", "The moments are sizes, for each element's outermost atoms, however deep those lie. Each is within a sphere whose radius is about 0.4 of its atom's shortest bond, so a change in that bond at the face changes the value by that alone.", "The slab is bare and stoichiometric. A learned potential (PET-OMat) chose its cut and starting positions, from which r²SCAN relaxed it. A reconstruction may have been missed, and no other thickness was tried.", "The remaining notes are on the crystal's structure and ground state.", "A non-collinear magnetic order, of which none was calculated, may be lower.", "r²SCAN can give a metal moments that are too large, or that the real one lacks, and can choose the wrong order.", "r²SCAN's large moments on Mn made several metals' volumes over 5% too large in our tests."], "caution": "The crystal's structure or ground state is in some doubt; see the notes after the results.", "structure": {"cell": {"a": 5.269, "b": 8.969, "c": 8.498}, "sites": [["Sc", "8f", 0, 0.3296, 0.0634], ["Mn", "4a", 0, 0, 0], ["Mn", "4c", 0, 0.8122, 0.25], ["Mn", "8g", 0.2488, 0.5684, 0.25]], "relaxed_in": "r²SCAN", "starting_structure": "a calculated one from the Materials Project", "slab": {"atoms": 36, "thickness_A": 13.6, "surface_cell": {"a": 5.2, "b": 8.5, "gamma": 90.0}}}, "values": {"surface_energy_J_per_m2": 1.57, "work_function_eV": 3.71, "tensile_surface_stress_averaged_over_directions_N_per_m": 0.1, "outer_atoms_move_out_from_slab_middle_A": {"Mn": 0.07, "Sc": -0.09}, "moment_within_spheres_of_topmost_atoms_μB": {"Mn": 4.02}, "their_moment_within_spheres_in_the_crystal_μB": {"Mn": 3.33}}, "ground_state": {"method": "r²SCAN", "program": "dft", "energy_above_hull_meV_per_atom": 7, "magnetic_order": "ferrimagnetic"}, "notes_on_the_results": {"notes": ["The cut breaks 36.2 Sc–Mn (2.97 to 3.11 Å), 9.1 Mn–Mn (2.55 to 2.62 Å) and 9.1 Sc–Sc (3.18 to 3.24 Å) bonds per nm², for the two new faces together.", "The remaining notes are on the crystal's structure and ground state.", "The crystal's relaxation began in space group P6_3/mmc with 12 atoms in the primitive cell, and didn't keep that symmetry.", "The crystal lies 7 meV per atom above another structure of this formula, one built by analogy with a form of ScFe₂, in space group Fd-3m.", "Its opposed Mn moments are equal, as in an antiferromagnet, and it counts as ferrimagnetic only because no symmetry relates their sites.", "Against the structure on which the magnetic orders were first compared, the lowest one's relaxation strains the crystal by up to 3.5% and shifts atoms by up to 0.16 Å."]}, "run_times": {"this_property": ["The learned potential PET-OMat, first guess at the structure, which DFT may not use (12 atoms): 14 s on 4 vCPUs (AMD EPYC).", "The learned potential PET-OMat, screening and relaxations of candidate slabs, 3 runs (at most 96 atoms): from 62 s (1 face) to 3.9 min (13 faces) on 16 vCPUs, summing to 6.2 min.", "r²SCAN relaxation in a fixed cell, 4 runs (spin-polarised, cell with vacuum): from 2.2 min (36 atoms, 35 k-points, 6 steps) to 3.9 min (48 atoms, 35 k-points, 7 steps) on 16 vCPUs (AMD EPYC), summing to 12 min.", "r²SCAN single point, 8 runs (spin-polarised): from 62 s (12 atoms, 968 k-points) to 3.5 min (48 atoms, 77 k-points, cell with vacuum) on 16 vCPUs (AMD EPYC), summing to 16 min.", "Together these used 9.0 vCPU-hours.", "These runs were for 4 cuts of its faces together."]}}